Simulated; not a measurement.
{"formula": "Y2Ta3Si4", "space_group": "P2_1/c", "property": "plasma frequency and Fermi velocity", "method": {"name": "r²SCAN", "program": "The DFT code and BoltzTraP2 26.3.1", "known_error": "In our tests on 28 metals, its plasma frequencies missed the measured ones by 13% in the median and were mostly too high, most of all in the magnets Fe and FeSn, at 1.7 and 2.6 times the measured."}, "notes": ["BoltzTraP2 interpolated the bands from 490 irreducible k-points. The sums over the Fermi surface are at 300 K, without spin–orbit coupling. The plasma frequency is Drude's, unscreened. All electrons are taken to have one mean free path λ, which isn't calculated. Correlations that make electrons heavier are left out."], "values": {"plasma_frequency_eV": 2.53, "rms_fermi_velocity_1e5_m_per_s": 3.18, "resistivity_times_mean_free_path_1e-16_ohm_m2": 26.3, "lowest_plasma_frequency_eV": 2.25, "highest_plasma_frequency_eV": 2.73, "resistivity_times_mean_free_path_along_best_axis_1e-16_ohm_m2": 22.7, "resistivity_times_mean_free_path_along_worst_axis_1e-16_ohm_m2": 31.6}, "structure": {"cell": {"a": 7.006, "b": 7.021, "c": 6.865, "beta": 108.8}, "sites": [["Y", "4e", 0.3126, 0.1694, 0.4351], ["Ta", "2a", 0, 0, 0], ["Ta", "4e", 0.2432, 0.6762, 0.2523], ["Si", "4e", 0.0064, 0.1253, 0.6281], ["Si", "4e", 0.4159, 0.5367, 0.6317]], "relaxed_in": "r²SCAN", "starting_structure": "a calculated one from the Alexandria database"}, "ground_state": {"method": "r²SCAN", "program": "dft", "energy_above_hull_meV_per_atom": 0, "magnetic_order": "none"}, "notes_on_the_results": {"notes": ["The plasma frequency is 2.73 eV along b, 2.58 along [10−1] and 2.25 along [101], with a root mean square of 2.53. On their own k-mesh, these sums have 0.43 states per eV and atom at the Fermi level.", "The resistivity times λ is 22.7 × 10⁻¹⁶ Ω m² along b, 26.1 at 4° from [10−1] and 31.6 at 3° from [101], with a harmonic mean of 26.3."]}, "run_times": {"this_property": ["r²SCAN single point with band energies, 5 runs (18 atoms, 144 k-points): from 16 s (bands at 75 k-points) to 41 s (bands at 320 k-points) on 16 vCPUs (AMD EPYC), summing to 2.5 min.", "BoltzTraP2, band interpolation and Boltzmann transport, 3 runs (18 atoms): from 3 s (7 bands, 75 irreducible k-points) to 4 s (8 bands, 490 irreducible k-points) on 4 vCPUs (AMD EPYC), summing to 10 s.", "Together these used 40 vCPU-minutes."]}}